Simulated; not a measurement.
{"formula": "Na2NiPdF8", "space_group": "Cmmm", "property": "Bader charges", "method": {"name": "r²SCAN+U (U = 2.4 eV on Ni), with Bader's analysis of the density", "program": "our DFT code", "known_error": "In our tests on over 100 crystals, our DFT code's and VASP's mean charges of an element differed by 0.01 e in the median, and by about 0.3 e at most, in perchlorates, where our DFT code's match a calculation with all the electrons."}, "notes": ["Sites are numbered by element in the order of the structure's list, and are given only where an element's atoms differ by 0.05 e or more.", "A Bader charge is not an oxidation state: in a salt it's usually smaller, and in an alloy it also counts how the atoms share the space.", "Our own script averages the atoms' charges, and gives any maximum of the density on a bond between two like atoms of a non-metal or metalloid to those atoms.", "The remaining notes are on the crystal's structure and ground state.", "In our tests on five chlorides and bromides, the gap in r²SCAN with a U was up to 1.5 eV too narrow. We have tested no fluoride, whose gap may be several eV too narrow.", "r²SCAN+U can choose the wrong magnetic order, or give one to a crystal that really has none."], "caution": "The crystal's structure or ground state is in some doubt; see the notes after the results.", "structure": {"cell": {"a": 6.84, "b": 7.207, "c": 6.385}, "sites": [["Na", "4k", 0, 0, 0.2403], ["Ni", "2b", 0.5, 0, 0], ["Pd", "2c", 0.5, 0, 0.5], ["F", "4g", 0.2246, 0, 0], ["F", "4h", 0.221, 0, 0.5], ["F", "8n", 0, 0.3246, 0.2719]], "relaxed_in": "r²SCAN+U (U = 2.4 eV on Ni)", "starting_structure": "a calculated one from the Alexandria database"}, "values": {"mean_charges_e": {"Na": 0.91, "Ni": 1.5, "Pd": 1.91, "F": -0.65}, "charges_of_unlike_sites_e": {"F1": -0.8, "F2": -0.61, "F3": -0.6}, "mean_basin_volumes_Å3": {"Na": 7.8, "Ni": 10.0, "Pd": 10.5, "F": 15.2}}, "ground_state": {"method": "r²SCAN+U", "program": "our DFT code", "energy_above_hull_meV_per_atom": 76, "magnetic_order": "ferromagnetic", "kind_of_order_is_decided_in_this_method": false}, "notes_on_the_results": {"notes": ["The remaining notes are on the crystal's structure and ground state.", "The magnetic order is undecided, since the lowest states are too close to rank with confidence."]}, "run_times": {"this_property": ["Our DFT code, r²SCAN+U single point with Bader charges (12 atoms, 256 k-points, spin-polarised): 60 s on 4 vCPUs (Intel Xeon)."]}}